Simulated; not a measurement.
{"formula": "Ba19In9N9", "space_group": "C2/m", "property": "surface energy and work function", "of": {"face": "(1 0 0)", "terminations": ["2 Ba, with N at 1.10 Å beneath it as cut", "Ba, with In at 0.32 Å beneath it as cut"]}, "method": {"name": "r²SCAN+rVV10 on a slab", "program": "dft", "known_error": "In our r²SCAN tests, work functions were 0.2 eV too low on average and up to 0.7 (37 faces of 16 crystals), and five elements' mean surface energies within 21% of measurement; compounds' are untested."}, "notes": ["The surface stress is rough: in our test on one face of a metal, it went from 0.8 to 1.9 N/m with the mesh and the thickness.", "The cut breaks 5.0 Ba–In (3.63 to 3.84 Å) and 3.8 Ba–N (2.45 to 2.85 Å) bonds per nm², for the two new faces together.", "The slab's two sides differ, so its energy and stress are their means, and any pair of numbers is in the order of the terminations.", "The slab is bare and stoichiometric. A learned potential (PET-OMat) chose its cut and starting positions, from which r²SCAN+rVV10 relaxed it, with its middle held. A reconstruction may have been missed, and no other thickness was tried."], "caution": "The crystal's structure or ground state is in some doubt; see the notes after the results.", "structure": {"cell": {"a": 57.218, "b": 7.945, "c": 10.031, "beta": 97.13}, "sites": [["Ba", "4g", 0, 0.2301, 0], ["Ba", "4i", 0.0245, 0, 0.3697], ["Ba", "4i", 0.0595, 0, 0.8624], ["Ba", "4i", 0.1151, 0, 0.3198], ["Ba", "4i", 0.1419, 0, 0.6861], ["Ba", "4i", 0.1724, 0, 0.198], ["Ba", "4i", 0.212, 0, 0.6329], ["Ba", "4i", 0.2484, 0, -0.0002], ["Ba", "4i", 0.2865, 0, 0.3559], ["Ba", "8j", 0.0641, 0.2264, 0.1814], ["Ba", "8j", 0.082, 0.2417, 0.5723], ["Ba", "8j", 0.1184, 0.2251, 0.9542], ["Ba", "8j", 0.1909, 0.2386, 0.938], ["Ba", "8j", 0.232, 0.246, 0.32], ["In", "4i", 0.3332, 0, 0.7881], ["In", "4i", 0.3617, 0, 0.3568], ["In", "4i", 0.3815, 0, 0.6734], ["In", "4i", 0.4448, 0, 0.1418], ["In", "4i", 0.4766, 0, 0.6056], ["In", "8j", 0.0227, 0.3112, 0.66], ["In", "8j", 0.1627, 0.3008, 0.4559], ["N", "4i", 0.0294, 0, 0.104], ["N", "4i", 0.0724, 0, 0.3897], ["N", "4i", 0.0932, 0, 0.0813], ["N", "4i", 0.0983, 0, 0.7339], ["N", "4i", 0.1538, 0, 0.939], ["N", "4i", 0.2104, 0, 0.1083], ["N", "4i", 0.2465, 0, 0.4856], ["N", "8j", 0.2275, 0.245, 0.8045]], "relaxed_in": "r²SCAN+rVV10", "starting_structure": "a measured one from the Crystallography Open Database", "slab": {"atoms": 74, "thickness_A": 28.4, "surface_cell": {"a": 7.94, "b": 10.03, "gamma": 90.0}}}, "values": {"mean_surface_energy_J_per_m2": 0.57, "work_function_eV": [2.47, 2.92], "mean_tensile_surface_stress_averaged_over_directions_N_per_m": 0.4, "outer_atoms_move_out_from_slab_middle_A": [{"Ba": -0.18}, {"Ba": 0.45}]}, "ground_state": {"method": "r²SCAN+rVV10", "program": "dft", "energy_above_hull_meV_per_atom": 8, "magnetic_order": "none"}, "notes_on_the_results": {"notes": ["Another cut of this face gives 0.62 J/m², as the mean of its two sides.", "Another cut of this face gives 0.59 J/m².", "The remaining notes are on the crystal's structure and ground state.", "Learned potentials relaxed some other structures of this formula and put them higher, and DFT didn't calculate them, so one may still be lower."]}, "run_times": {"this_property": ["The learned potential PET-OMat, first guess at the structure, which DFT may not use (74 atoms): 12 s on 4 vCPUs (AMD EPYC).", "The learned potential PET-OMat, screening and relaxations of candidate slabs, 5 runs: from 10 s (at most 112 atoms) to 13 min (at most 200 atoms, 11 faces) on 16 vCPUs (AMD EPYC), summing to 28 min.", "r²SCAN+rVV10 relaxation in a fixed cell, 5 runs (cell with vacuum): from 5.2 min (148 atoms, 6 k-points, 8 steps) to 24 min (148 atoms, 10 k-points, 9 steps) on 16 vCPUs, summing to 50 min.", "r²SCAN+rVV10 relaxation in a fixed cell (148 atoms, 10 k-points, cell with vacuum, 16 steps): 32 min on 32 vCPUs (Intel Xeon).", "r²SCAN+rVV10 single point, 6 runs: from 2.1 min (74 atoms, 42 k-points, cell with vacuum) to 11 min (148 atoms, 14 k-points, cell with vacuum) on 16 vCPUs, summing to 46 min.", "r²SCAN+rVV10 single point, 2 runs (74 atoms): 11 s (110 k-points) and 11 s (126 k-points) on one H100 GPU.", "r²SCAN+rVV10 single point (148 atoms, 14 k-points, cell with vacuum): 8.6 min on 32 vCPUs (Intel Xeon).", "Together these used 55 vCPU-hours and 22 s of an H100.", "These runs were for 6 cuts of its faces together."]}}